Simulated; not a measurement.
{"formula": "Ba2IrZn", "space_group": "Amm2", "property": "orbital make-up of the electronic states", "method": {"name": "r²SCAN, with Löwdin's projections of the states", "program": "our DFT code", "known_error": "In our tests on 61 crystals, our DFT code and VASP agreed within 0.05 eV on a centre and 1 point on a share nine times in ten, but another choice of orbitals often changes a share by 10 to 60% of itself, and typically moves a centre by 0.1 eV, or by 0.3 for an early metal's d and 0.7 for a metal's p."}, "notes": ["Our DFT code projects the states on free atoms' orbitals, made orthogonal by Löwdin's method, and our own script averages over energy, so counts and shares are approximate.", "A shell's centre is the mean energy of the middle 80% of its filled states, over all its element's atoms, and its marks are the means around their 10% and 90% points. Its count includes its share of the bonds, so a formally empty shell has one too.", "In our tests against measurement (in arXiv:1505.05245 and arXiv:2007.11150), r²SCAN put the d states of Zn and Cd 1.6 to 3.2 eV too high.", "Energies are from the Fermi level, and states are counted down to −12 eV, or −17 for Ba 5p and Zn 3d. A shell may have gaps between its marks, so its centre is a mean and needn't be a level. Weight in a distant band can pull a mark far out, and the centre too.", "Densities of states are of both spins, and are converged to about 5%, except beside narrow peaks and in dips. Those at the Fermi level are averaged over about 0.1 eV, so beside a steep edge they take in its tail.", "The rest of the states lies in shells that aren't named, such as most elements' outer s, or in no orbital, as between the atoms. Most metals' empty p shells aren't projected on, so their neighbours' counts and shares take in part of that weight.", "The empty d shell of Ba is projected on for the shares, and not for the counts.", "The d shell of Ba is wide enough to take in part of the neighbours' states, so its weight at the Fermi level can be too high.", "These states are calculated without spin–orbit coupling, which would split Ba 5p and Ir 5d."], "caution": "The crystal's structure or ground state is in some doubt; see the notes after the results.", "values": {"filled_shells": {"Ba 5p": {"electrons_per_atom": 6.0, "centre_eV": -14.09, "lower_mark_eV": -14.5, "upper_mark_eV": -13.8}, "Ir 5d": {"electrons_per_atom": 8.8, "centre_eV": -1.84, "lower_mark_eV": -2.6, "upper_mark_eV": -1.1}, "Zn 3d": {"electrons_per_atom": 10.0, "centre_eV": -7.34, "lower_mark_eV": -7.4, "upper_mark_eV": -7.3}}, "states_at_the_fermi_level_per_eV_per_atom": 0.62, "mean_states_per_eV_per_atom_in_ranges_from_the_fermi_level": {"−1.5 to 0 eV": 0.62, "−0.3 to 0 eV": 0.5, "0 to 0.3 eV": 0.76, "0 to 1.5 eV": 0.96}, "shares_at_the_fermi_level_percent": {"Ba 5d": 47, "Ir 5d": 17, "the rest": 36}, "states_at_the_fermi_level_per_eV_per_atom_of_its_element": {"Ba 5d": 0.59, "Ir 5d": 0.42, "Zn 3d": 0.012}}, "structure": {"cell": {"a": 4.568, "b": 4.714, "c": 11.735}, "sites": [["Ba", "2a", 0, 0, 0], ["Ba", "2b", 0.5, 0, 0.2808], ["Ir", "2a", 0, 0, 0.6804], ["Zn", "2b", 0.5, 0, 0.5916]], "relaxed_in": "r²SCAN", "starting_structure": "a calculated one from the Alexandria database"}, "ground_state": {"method": "r²SCAN", "program": "our DFT code", "energy_above_hull_meV_per_atom": 75, "magnetic_order": "none"}, "notes_on_the_results": {"notes": ["Within 1.5 eV of the Fermi level the density of states, per eV and atom and averaged over about 0.1 eV, is highest (1.99) at the lower end of that range. Within 1.5 eV of the Fermi level it is lowest (0.15) at −0.60 eV.", "The remaining notes are on the crystal's structure and ground state.", "The crystal lies 75 meV per atom above another structure of this formula, one from OQMD in space group R3m."]}, "run_times": {"this_property": ["Our DFT code, r²SCAN single point with density of states, 2 runs (4 atoms, 8×8×8 k-mesh, 15×15×15 k-mesh for the density of states): 29 to 39 s each on 16 vCPUs (Intel Xeon).", "Of these, the runs added for the analysis of the shells (methods run: r²SCAN) used 7.7 vCPU-minutes.", "Of these, the runs added for the analysis of the Fermi level (methods run: r²SCAN) used 10 vCPU-minutes.", "A calculation may also rest on runs that weren't added for it."]}}